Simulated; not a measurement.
{"material": "amorphous Ta₀.₉Sr₀.₁O₂.₃₅ on Si", "family": "amorphous insulators on silicon, germanium and other cubic channels", "design": {"channel": "Si", "host": "Ta", "guest": "Sr", "share": 0.1, "nitrogen": 0}, "what": "one periodic stack of amorphous Ta₀.₉Sr₀.₁O₂.₃₅ and Si(001), with two interfaces", "formula": "Sr3Ta28O89Si88", "method": "A stack is periodic, with two abrupt interfaces on Si(001), and has no native oxide, interlayer, hydrogen or fixed charge. The insulator has just enough extra anions to take the electrons of the faces' cut bonds. The insulator was melted and quenched between the faces by the learned potential PET-MAD, with every mass set to 25 u, under restraints that keep the channel whole, its back bonds free of anions, the anions apart and the film unpolarised. Then r²SCAN relaxed it for up to about eight steps at one k-point, with the channel's inner planes held, and lined up the two sides by the potentials at their atoms. The insulator's edges are medians over 6 cells of the glass alone, which PET-MAD quenched and r²SCAN relaxed. They are from PBE0 with 1/ε∞ of exact exchange, in one snapshot of PET-MAD's zero-point and 300 K vibrations. The channel's edges are HSE06's at r²SCAN's lattice, with the valence edge raised as spin–orbit coupling raises r²SCAN's. The code is our DFT code, but for the channel's lattice and spin–orbit shift and the glass's ε∞, which are VASP's.", "check_against_measurements": {"summary": "This method failed its check, against internal photoemission from one group on 12 channels and photoemission from seven groups on silicon. Between channels, a change in the insulator's conduction edge over the channel's valence edge was 0.68 eV off (root mean square), where 0.5 was allowed and predicting no change gives 0.70. A change of insulator was 0.69 eV off for electrons, against 0.64, and 0.87 for holes, against 0.92. Without silica, both were about twice as far off as predicting no change. Against internal photoemission, the conduction edges of insulators other than silica lay 0.5 eV too low on silicon, on average, and 0.5 eV too high on germanium. Barriers for holes were 0.7 eV too high on average, and Al₂O₃'s and HfO₂'s on silicon 0.9 to 2.3 eV too high. Nine of the alloy channels weren't compared, SiGe among them. The channel's gap, which the barrier for electrons subtracts, is unchecked, as are the density, the permittivity and the bonds.", "properties": {}}, "caveats": ["The potential feels no long-range field, and it sets where the ions near the interface end up, and so the interface's dipole. Melting eight pairs again in r²SCAN moved their mean barriers by up to 0.7 eV, and the standard errors leave that out.", "A stack has a gap if r²SCAN gives it over 0.3 eV at its one k-point. The others are averaged in, and the mean is unsound if they are the majority.", "By our own rule, a cell is partly crystallised if its cations' strongest Bragg peak is over half a perfect crystal's. Glassy ones have 0.15 to 0.4 of it, and some lie between.", "The hybrid's gaps of these glasses can miss those of real films by about 2 eV either way. Silica's is 9.9 eV against a measured 8.9 (Afanas'ev and Stesmans, 2000)."], "against_photoemission": "This very pair wasn't compared. In the check's Ta₂O₅ on Si, the barrier for holes is 0.53 eV above one group's measured value. This design may miss by another amount.", "this_stack": {"electron_barrier_ev": 1.121, "hole_barrier_ev": 3.496, "r2scan_gap_at_one_k_point_ev": 1.06}, "mean_of_all_stacks": {"electron_barrier_ev": 0.849, "hole_barrier_ev": 3.768, "percent_with_a_gap": 90.0}, "partly_crystallised": false, "strongest_bragg_peak_of_the_cations": 0.41, "mean_atom_of_the_channel_faces": {"bonds_to_insulator_anions": 2.0, "bonds_to_insulator_cations": 0.0, "bonds_along_the_face": 0.0, "share_with_under_four_bonds": 0.0}, "largest_force_left_ev_angstrom": 0.083, "quench_ps": 13.8, "structure_from_learned_potential": {"lattice_angstrom": [[10.88, 0.0, 0.0], [0.0, 10.88, 0.0], [0.0, 0.0, 31.383]], "sites_fractional": [["Si", 0.9993, 0.0391, 0.4357], ["Si", 0.2303, 0.2225, 0.4387], ["Si", 0.0248, 0.5105, 0.4293], ["Si", 0.2226, 0.7306, 0.43], ["Si", 0.5619, 0.0126, 0.4368], ["Si", 0.738, 0.2465, 0.4271], ["Si", 0.5231, 0.5214, 0.4307], ["Si", 0.7364, 0.7205, 0.4322], ["Si", 0.1377, 0.3677, 0.3903], ["Si", 0.3797, 0.1095, 0.3987], ["Si", 0.1105, 0.8823, 0.394], ["Si", 0.377, 0.6308, 0.39], ["Si", 0.623, 0.3817, 0.3863], ["Si", 0.8797, 0.138, 0.3854], ["Si", 0.6387, 0.8686, 0.3884], ["Si", 0.8796, 0.6195, 0.3888], ["Si", 0.0071, 0.258, 0.3447], ["Si", 0.2504, 0.9973, 0.3503], ["Si", 0.9986, 0.753, 0.3472], ["Si", 0.2545, 0.5008, 0.347], ["Si", 0.4932, 0.2444, 0.3492], ["Si", 0.7556, 0.0021, 0.3457], ["Si", 0.5014, 0.7545, 0.3464], ["Si", 0.7527, 0.5008, 0.345], ["Si", 0.125, 0.125, 0.3033], ["Si", 0.375, 0.375, 0.3033], ["Si", 0.125, 0.625, 0.3033], ["Si", 0.375, 0.875, 0.3033], ["Si", 0.625, 0.125, 0.3033], ["Si", 0.875, 0.375, 0.3033], ["Si", 0.625, 0.625, 0.3033], ["Si", 0.875, 0.875, 0.3033], ["Si", 0.0, 0.0, 0.26], ["Si", 0.25, 0.25, 0.26], ["Si", 0.0, 0.5, 0.26], ["Si", 0.25, 0.75, 0.26], ["Si", 0.5, 0.0, 0.26], ["Si", 0.75, 0.25, 0.26], ["Si", 0.5, 0.5, 0.26], ["Si", 0.75, 0.75, 0.26], ["Si", 0.125, 0.375, 0.2167], ["Si", 0.375, 0.125, 0.2167], ["Si", 0.125, 0.875, 0.2167], ["Si", 0.375, 0.625, 0.2167], ["Si", 0.625, 0.375, 0.2167], ["Si", 0.875, 0.125, 0.2167], ["Si", 0.625, 0.875, 0.2167], ["Si", 0.875, 0.625, 0.2167], ["Si", 0.0, 0.25, 0.1733], ["Si", 0.25, 0.0, 0.1733], ["Si", 0.0, 0.75, 0.1733], ["Si", 0.25, 0.5, 0.1733], ["Si", 0.5, 0.25, 0.1733], ["Si", 0.75, 0.0, 0.1733], ["Si", 0.5, 0.75, 0.1733], ["Si", 0.75, 0.5, 0.1733], ["Si", 0.125, 0.125, 0.13], ["Si", 0.375, 0.375, 0.13], ["Si", 0.125, 0.625, 0.13], ["Si", 0.375, 0.875, 0.13], ["Si", 0.625, 0.125, 0.13], ["Si", 0.875, 0.375, 0.13], ["Si", 0.625, 0.625, 0.13], ["Si", 0.875, 0.875, 0.13], ["Si", 0.9976, 0.9998, 0.0843], ["Si", 0.2501, 0.2484, 0.0853], ["Si", 0.0009, 0.4975, 0.0875], ["Si", 0.2482, 0.7496, 0.0874], ["Si", 0.498, 0.0014, 0.0877], ["Si", 0.7522, 0.2454, 0.0857], ["Si", 0.503, 0.4957, 0.0853], ["Si", 0.7512, 0.7477, 0.0858], ["Si", 0.1194, 0.3702, 0.0429], ["Si", 0.373, 0.1195, 0.0422], ["Si", 0.1229, 0.8703, 0.0423], ["Si", 0.3689, 0.6193, 0.0449], ["Si", 0.6284, 0.3675, 0.0414], ["Si", 0.8686, 0.1175, 0.0385], ["Si", 0.6198, 0.874, 0.0453], ["Si", 0.8723, 0.6141, 0.0433], ["Si", 0.9754, 0.2679, 0.998], ["Si", 0.2667, 0.9739, 0.9988], ["Si", 0.0219, 0.7144, 0.0029], ["Si", 0.2276, 0.5132, 0.0008], ["Si", 0.5217, 0.2194, 0.9999], ["Si", 0.7164, 0.006, 0.9965], ["Si", 0.4699, 0.7706, 0.0059], ["Si", 0.7691, 0.4741, 0.9967], ["O", 0.7143, 0.8054, 0.5503], ["O", 0.9881, 0.3595, 0.5551], ["O", 0.7584, 0.6781, 0.8901], ["O", 0.1801, 0.7418, 0.5711], ["O", 0.757, 0.0618, 0.5525], ["O", 0.2105, 0.2993, 0.7485], ["O", 0.5427, 0.8654, 0.7836], ["O", 0.4628, 0.257, 0.8719], ["O", 0.4607, 0.2783, 0.9581], ["O", 0.2484, 0.2304, 0.9091], ["Ta", 0.6046, 0.1964, 0.8514], ["O", 0.8923, 0.0143, 0.4711], ["O", 0.0003, 0.212, 0.8722], ["O", 0.634, 0.5939, 0.6244], ["O", 0.2953, 0.0141, 0.6102], ["Ta", 0.6629, 0.1368, 0.7085], ["O", 0.4276, 0.4087, 0.7862], ["Ta", 0.8837, 0.863, 0.9203], ["Ta", 0.1827, 0.1192, 0.7697], ["O", 0.5328, 0.7106, 0.9645], ["O", 0.5384, 0.1116, 0.5913], ["O", 0.2265, 0.65, 0.736], ["Sr", 0.3807, 0.8723, 0.8408], ["Ta", 0.6952, 0.9497, 0.8064], ["Ta", 0.5514, 0.8636, 0.7231], ["O", 0.2831, 0.4588, 0.9568], ["O", 0.1143, 0.1292, 0.4512], ["O", 0.9463, 0.6238, 0.8155], ["O", 0.9324, 0.8657, 0.5345], ["Ta", 0.2697, 0.3801, 0.8084], ["O", 0.2581, 0.5178, 0.5286], ["Ta", 0.5857, 0.4307, 0.7586], ["O", 0.234, 0.2121, 0.8197], ["O", 0.8305, 0.438, 0.8521], ["Ta", 0.9825, 0.35, 0.6182], ["O", 0.631, 0.1445, 0.4341], ["O", 0.0431, 0.2108, 0.9572], ["O", 0.8361, 0.4521, 0.6213], ["Ta", 0.9017, 0.3661, 0.7331], ["O", 0.7977, 0.7758, 0.4744], ["O", 0.1565, 0.9923, 0.8653], ["O", 0.5167, 0.7288, 0.8771], ["Ta", 0.6657, 0.462, 0.5927], ["O", 0.7468, 0.9266, 0.952], ["O", 0.2907, 0.9932, 0.7691], ["Ta", 0.8626, 0.7169, 0.5507], ["O", 0.7061, 0.0069, 0.7491], ["O", 0.8748, 0.3723, 0.9832], ["O", 0.711, 0.5388, 0.9561], ["Ta", 0.0669, 0.8888, 0.8239], ["O", 0.5153, 0.4468, 0.5546], ["Sr", 0.2491, 0.9256, 0.6823], ["O", 0.3581, 0.2145, 0.6633], ["O", 0.0064, 0.6355, 0.5205], ["Ta", 0.8591, 0.3938, 0.5174], ["O", 0.9624, 0.4514, 0.4712], ["O", 0.8807, 0.2112, 0.6155], ["O", 0.8169, 0.2179, 0.719], ["Ta", 0.3793, 0.1541, 0.6069], ["O", 0.4177, 0.7733, 0.7029], ["O", 0.2846, 0.6574, 0.6448], ["O", 0.1833, 0.7649, 0.8224], ["O", 0.6144, 0.9608, 0.4824], ["O", 0.6247, 0.3188, 0.6234], ["O", 0.7415, 0.3071, 0.5535], ["Ta", 0.7904, 0.6048, 0.8354], ["O", 0.5173, 0.021, 0.7005], ["O", 0.7589, 0.7977, 0.8151], ["O", 0.1451, 0.271, 0.6263], ["O", 0.6188, 0.1134, 0.9828], ["Ta", 0.0734, 0.641, 0.7708], ["O", 0.6847, 0.7888, 0.7027], ["Ta", 0.3795, 0.3944, 0.522], ["O", 0.9378, 0.3089, 0.7879], ["O", 0.5032, 0.539, 0.7204], ["O", 0.1271, 0.6181, 0.9869], ["O", 0.2894, 0.2905, 0.4798], ["O", 0.7053, 0.0956, 0.6533], ["O", 0.7917, 0.0945, 0.8253], ["O", 0.2549, 0.7712, 0.4801], ["Ta", 0.3453, 0.6, 0.6979], ["O", 0.0185, 0.8069, 0.7685], ["Sr", 0.8118, 0.6373, 0.6729], ["O", 0.1317, 0.6121, 0.447], ["Ta", 0.3703, 0.3658, 0.9148], ["O", 0.2831, 0.4413, 0.6865], ["O", 0.9744, 0.9968, 0.9271], ["Ta", 0.7748, 0.9375, 0.5114], ["O", 0.2133, 0.0189, 0.9534], ["O", 0.4637, 0.4561, 0.472], ["O", 0.1573, 0.1181, 0.7068], ["O", 0.042, 0.0414, 0.7905], ["Ta", 0.7102, 0.1733, 0.5978], ["Ta", 0.1714, 0.6646, 0.5193], ["O", 0.0141, 0.3387, 0.6867], ["O", 0.6479, 0.2926, 0.8046], ["Ta", 0.8663, 0.2635, 0.8436], ["Ta", 0.1238, 0.1169, 0.9126], ["O", 0.9297, 0.7028, 0.6044], ["O", 0.5038, 0.4854, 0.9067], ["O", 0.6288, 0.6204, 0.4449], ["O", 0.9613, 0.7555, 0.9566], ["O", 0.3413, 0.2657, 0.5613], ["O", 0.752, 0.4507, 0.728], ["O", 0.0749, 0.7777, 0.6691], ["O", 0.0698, 0.5144, 0.6294], ["O", 0.5752, 0.2793, 0.7233], ["O", 0.7806, 0.5399, 0.539], ["O", 0.2911, 0.4335, 0.8643], ["Ta", 0.5912, 0.6301, 0.9163], ["Ta", 0.1137, 0.6773, 0.6259], ["O", 0.7329, 0.2379, 0.8872], ["O", 0.9765, 0.5455, 0.7334], ["O", 0.5691, 0.0218, 0.8443], ["O", 0.3718, 0.8709, 0.9871], ["O", 0.7869, 0.2953, 0.4727], ["Ta", 0.2051, 0.2814, 0.6842], ["O", 0.9402, 0.8473, 0.8627], ["O", 0.1525, 0.5, 0.7978], ["O", 0.6627, 0.5497, 0.7986]]}, "structure_after_r2scan": {"lattice_angstrom": [[10.88, 0.0, 0.0], [0.0, 10.88, 0.0], [0.0, 0.0, 31.383]], "sites_fractional": [["Si", 0.9991, 0.0393, 0.4351], ["Si", 0.2277, 0.2219, 0.4382], ["Si", 0.026, 0.5119, 0.4283], ["Si", 0.2236, 0.7322, 0.4293], ["Si", 0.5592, 0.0161, 0.4361], ["Si", 0.7358, 0.2471, 0.4272], ["Si", 0.5242, 0.5227, 0.4307], ["Si", 0.7369, 0.7204, 0.4329], ["Si", 0.137, 0.3673, 0.3901], ["Si", 0.3781, 0.1107, 0.3986], ["Si", 0.1099, 0.8825, 0.394], ["Si", 0.3776, 0.6312, 0.3902], ["Si", 0.6224, 0.3825, 0.3864], ["Si", 0.8778, 0.1384, 0.3857], ["Si", 0.6385, 0.8703, 0.3893], ["Si", 0.8793, 0.6209, 0.3891], ["Si", 0.0059, 0.2574, 0.3445], ["Si", 0.25, 0.9979, 0.3499], ["Si", 0.9987, 0.7529, 0.3469], ["Si", 0.2547, 0.5008, 0.3469], ["Si", 0.4935, 0.2447, 0.349], ["Si", 0.7553, 0.0018, 0.3457], ["Si", 0.5026, 0.7548, 0.3464], ["Si", 0.7528, 0.5011, 0.3449], ["Si", 0.125, 0.125, 0.3033], ["Si", 0.375, 0.375, 0.3033], ["Si", 0.125, 0.625, 0.3033], ["Si", 0.375, 0.875, 0.3033], ["Si", 0.625, 0.125, 0.3033], ["Si", 0.875, 0.375, 0.3033], ["Si", 0.625, 0.625, 0.3033], ["Si", 0.875, 0.875, 0.3033], ["Si", 0.0, 0.0, 0.26], ["Si", 0.25, 0.25, 0.26], ["Si", 0.0, 0.5, 0.26], ["Si", 0.25, 0.75, 0.26], ["Si", 0.5, 0.0, 0.26], ["Si", 0.75, 0.25, 0.26], ["Si", 0.5, 0.5, 0.26], ["Si", 0.75, 0.75, 0.26], ["Si", 0.125, 0.375, 0.2167], ["Si", 0.375, 0.125, 0.2167], ["Si", 0.125, 0.875, 0.2167], ["Si", 0.375, 0.625, 0.2167], ["Si", 0.625, 0.375, 0.2167], ["Si", 0.875, 0.125, 0.2167], ["Si", 0.625, 0.875, 0.2167], ["Si", 0.875, 0.625, 0.2167], ["Si", 0.0, 0.25, 0.1733], ["Si", 0.25, 0.0, 0.1733], ["Si", 0.0, 0.75, 0.1733], ["Si", 0.25, 0.5, 0.1733], ["Si", 0.5, 0.25, 0.1733], ["Si", 0.75, 0.0, 0.1733], ["Si", 0.5, 0.75, 0.1733], ["Si", 0.75, 0.5, 0.1733], ["Si", 0.125, 0.125, 0.13], ["Si", 0.375, 0.375, 0.13], ["Si", 0.125, 0.625, 0.13], ["Si", 0.375, 0.875, 0.13], ["Si", 0.625, 0.125, 0.13], ["Si", 0.875, 0.375, 0.13], ["Si", 0.625, 0.625, 0.13], ["Si", 0.875, 0.875, 0.13], ["Si", 0.9968, 0.0014, 0.0849], ["Si", 0.249, 0.2503, 0.086], ["Si", 0.0, 0.4995, 0.0878], ["Si", 0.2479, 0.7506, 0.0875], ["Si", 0.4977, 0.0027, 0.0882], ["Si", 0.7509, 0.2473, 0.0859], ["Si", 0.5018, 0.4976, 0.0858], ["Si", 0.7504, 0.7495, 0.0864], ["Si", 0.1207, 0.3738, 0.0435], ["Si", 0.3734, 0.1237, 0.0433], ["Si", 0.1231, 0.8743, 0.0427], ["Si", 0.3706, 0.6222, 0.0448], ["Si", 0.6275, 0.3723, 0.042], ["Si", 0.8701, 0.1213, 0.0389], ["Si", 0.6208, 0.8766, 0.0457], ["Si", 0.8717, 0.6185, 0.044], ["Si", 0.975, 0.2748, 0.9997], ["Si", 0.2689, 0.9787, 0.0008], ["Si", 0.0223, 0.7183, 0.0043], ["Si", 0.2272, 0.5178, 0.0019], ["Si", 0.521, 0.2245, 0.0015], ["Si", 0.7157, 0.0127, 0.9982], ["Si", 0.4709, 0.7753, 0.0066], ["Si", 0.7691, 0.4792, 0.9982], ["O", 0.7139, 0.8106, 0.5498], ["O", 0.9886, 0.3627, 0.5544], ["O", 0.7613, 0.678, 0.8896], ["O", 0.1805, 0.7462, 0.5693], ["O", 0.7565, 0.0648, 0.5523], ["O", 0.2145, 0.3129, 0.749], ["O", 0.5493, 0.8764, 0.7821], ["O", 0.4717, 0.2674, 0.8736], ["O", 0.4596, 0.2848, 0.9597], ["O", 0.2523, 0.2394, 0.9095], ["Ta", 0.6097, 0.2084, 0.85], ["O", 0.8896, 0.0146, 0.4702], ["O", 0.0051, 0.221, 0.873], ["O", 0.6357, 0.5963, 0.6227], ["O", 0.2955, 0.0242, 0.6158], ["Ta", 0.6672, 0.1514, 0.7074], ["O", 0.4332, 0.4266, 0.7863], ["Ta", 0.8887, 0.876, 0.9229], ["Ta", 0.1943, 0.1322, 0.77], ["O", 0.5365, 0.7204, 0.9646], ["O", 0.542, 0.115, 0.5946], ["O", 0.2289, 0.6745, 0.7357], ["Sr", 0.3887, 0.877, 0.8404], ["Ta", 0.7004, 0.9598, 0.805], ["Ta", 0.5536, 0.8824, 0.7213], ["O", 0.2829, 0.4651, 0.9573], ["O", 0.1121, 0.1296, 0.4523], ["O", 0.9538, 0.6398, 0.8169], ["O", 0.9322, 0.8719, 0.5339], ["Ta", 0.2763, 0.3949, 0.8078], ["O", 0.2608, 0.5193, 0.5287], ["Ta", 0.5899, 0.4459, 0.7566], ["O", 0.2491, 0.2241, 0.8194], ["O", 0.8368, 0.4475, 0.8501], ["Ta", 0.9837, 0.356, 0.6167], ["O", 0.6261, 0.1499, 0.4376], ["O", 0.0458, 0.2243, 0.958], ["O", 0.8411, 0.457, 0.6222], ["Ta", 0.9073, 0.3788, 0.7324], ["O", 0.7988, 0.7729, 0.476], ["O", 0.1562, 0.0051, 0.8676], ["O", 0.5227, 0.736, 0.8771], ["Ta", 0.6645, 0.4647, 0.5905], ["O", 0.7492, 0.9368, 0.9531], ["O", 0.301, 0.0049, 0.7701], ["Ta", 0.8629, 0.7225, 0.5472], ["O", 0.7091, 0.021, 0.7478], ["O", 0.8737, 0.3772, 0.9843], ["O", 0.7117, 0.5453, 0.9574], ["Ta", 0.0692, 0.9037, 0.8254], ["O", 0.5149, 0.4461, 0.5554], ["Sr", 0.2336, 0.924, 0.6836], ["O", 0.3665, 0.2398, 0.6624], ["O", 0.0076, 0.6386, 0.519], ["Ta", 0.8604, 0.3966, 0.5161], ["O", 0.9631, 0.4547, 0.4708], ["O", 0.8858, 0.2145, 0.6153], ["O", 0.8209, 0.2322, 0.7192], ["Ta", 0.3822, 0.1612, 0.6084], ["O", 0.4192, 0.791, 0.7025], ["O", 0.2811, 0.6772, 0.6455], ["O", 0.1854, 0.7809, 0.8248], ["O", 0.611, 0.9609, 0.482], ["O", 0.6327, 0.3232, 0.6239], ["O", 0.7443, 0.3097, 0.554], ["Ta", 0.7952, 0.6147, 0.8347], ["O", 0.5191, 0.0419, 0.7001], ["O", 0.764, 0.808, 0.8148], ["O", 0.1484, 0.2784, 0.627], ["O", 0.6176, 0.1188, 0.984], ["Ta", 0.0763, 0.6562, 0.771], ["O", 0.6851, 0.807, 0.6999], ["Ta", 0.3782, 0.393, 0.5207], ["O", 0.9455, 0.3204, 0.7871], ["O", 0.5055, 0.5552, 0.7195], ["O", 0.1259, 0.6215, 0.9879], ["O", 0.2861, 0.2917, 0.4794], ["O", 0.7157, 0.1013, 0.6539], ["O", 0.7975, 0.1081, 0.8235], ["O", 0.2577, 0.7733, 0.4793], ["Ta", 0.3451, 0.6178, 0.6974], ["O", 0.0237, 0.8236, 0.7693], ["Sr", 0.8101, 0.6501, 0.6705], ["O", 0.1326, 0.6136, 0.4468], ["Ta", 0.3729, 0.3737, 0.916], ["O", 0.2795, 0.4601, 0.6883], ["O", 0.9826, 0.0054, 0.9322], ["Ta", 0.7705, 0.9423, 0.5103], ["O", 0.2184, 0.0318, 0.9558], ["O", 0.4667, 0.4548, 0.4724], ["O", 0.1704, 0.1304, 0.7068], ["O", 0.053, 0.0566, 0.7914], ["Ta", 0.7146, 0.1772, 0.5977], ["Ta", 0.1733, 0.6658, 0.5176], ["O", 0.019, 0.3516, 0.6865], ["O", 0.6463, 0.305, 0.8027], ["Ta", 0.8741, 0.2727, 0.8428], ["Ta", 0.1272, 0.1275, 0.9151], ["O", 0.9293, 0.7045, 0.6015], ["O", 0.5044, 0.4947, 0.9082], ["O", 0.6292, 0.621, 0.4465], ["O", 0.9599, 0.7622, 0.9584], ["O", 0.3442, 0.2637, 0.5607], ["O", 0.7572, 0.4647, 0.7273], ["O", 0.0625, 0.7777, 0.6678], ["O", 0.0782, 0.5194, 0.6258], ["O", 0.5796, 0.2963, 0.7217], ["O", 0.78, 0.5406, 0.539], ["O", 0.2951, 0.4408, 0.8645], ["Ta", 0.5952, 0.6373, 0.917], ["Ta", 0.1094, 0.6842, 0.6231], ["O", 0.7389, 0.25, 0.8853], ["O", 0.981, 0.559, 0.7344], ["O", 0.5771, 0.0321, 0.8433], ["O", 0.3716, 0.8749, 0.9879], ["O", 0.7863, 0.2969, 0.4729], ["Ta", 0.2104, 0.295, 0.6838], ["O", 0.941, 0.8653, 0.8646], ["O", 0.1626, 0.5197, 0.7975], ["O", 0.6665, 0.5614, 0.7977]]}, "definitions": "The barrier for holes is the channel's valence edge less the insulator's, and that for electrons is the insulator's conduction edge less the channel's. By our own rule, the glass's valence edge passes over one filled level for every 20 anions, which in oxides usually puts it 0.2 to 0.7 eV under the highest, and with nitrogen can put it further. Its conduction edge passes over up to as many empty levels that are spread over fewer than ten atoms.", "run_times": ["r²SCAN and HSE06 on the channel's crystal in our DFT code (8 atoms): 26 s on 16 vCPUs (Intel Xeon).", "melt, quench and vibrations of the glass with PET-MAD, 6 runs (97 atoms): 2,061 to 2,220 s each on 4 vCPUs (AMD EPYC).", "r²SCAN relaxation of the glass in our DFT code, 6 runs (97 atoms): 237 to 556 s each on 16 vCPUs (AMD EPYC, Intel Xeon).", "levels of the glass in our DFT code, once with HSE06 and twice with dielectric-dependent PBE0, 6 runs (97 atoms): 220 to 418 s each on 16 vCPUs (AMD EPYC, Intel Xeon).", "melt and quench of the insulator on the channel with PET-MAD, 10 runs (208 atoms): 887 to 1,554 s each on 16 vCPUs (AMD EPYC).", "r²SCAN relaxation of the stack in our DFT code, 10 runs (208 atoms): 85 to 302 s each on 16 vCPUs (AMD EPYC)."]}